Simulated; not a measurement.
{"title": "A matched pair for the selective deposition of Mo: Mo(CO)₆, with no inhibitor, on oxidised Cu and on SiO₂", "precursor": "Mo(CO)₆ [hexacarbonylmolybdenum]", "co-reactant": "H₂ [hydrogen]", "series": ["Selective deposition: Mo(CO)₆ [hexacarbonylmolybdenum], with no inhibitor, on two surfaces. The first is each member in turn, and the second is amorphous SiO₂ with 4.1 OH per nm²", "Selective deposition: each precursor, with no inhibitor, on two surfaces. The first is Cu₂O(100) with 5.6 bridging OH per nm² (a model of copper's native oxide), and the second is amorphous SiO₂ with 4.1 OH per nm²"], "method": "Plane-wave PAW DFT, on periodic slabs. Learned potentials quenched any glass and proposed the poses and paths, and r²SCAN+rVV10 refined the lowest, so it gives the structures, bond lengths and charges. The other functionals' energies are single points on those structures, with hybrids only where the slab has a gap. A lower pose or path may exist, and only a few sorts of first reaction were searched.", "known_errors": "Such calculations failed our test of whether they predict a measured selectivity. A kinetic rule, which we fixed beforehand, turned their energies into a call of growth on one surface, on the other, or with no selectivity. It was right for 22 of 50 published cases (44%), where always saying “no selectivity” is right for 25. Of the 25 selective cases it got 6 and had 3 backwards, and it called 9 of the other 25 selective. Where all the functionals agreed it was right for 19 of 38. On 24 further cases it got 11, as does that same guess. This tests the slabs, the energies and that rule together, and says nothing of any one energy's accuracy. The simpler comparisons of rates that are given here weren't tested themselves, and neither they nor the methods' agreement should be read as a forecast of whether or where a film grows. Each surface is one small, ideal patch, which is taken to stay as it is. A rate is that of the most reactive site that was found, however scarce, so a face with few such sites can seem as reactive as one with many. Steps, grain boundaries, dirt, later reactions, the precursor's decomposition in the gas and the growth of nuclei are left out, so a ratio of first steps' rates isn't a film's selectivity. This method's transition states missed our check against measurements: r²SCAN+rVV10 put 18 of 19, mostly of small molecules on silicon and metals, lower against the gas than experiments do, and was off by 0.38 eV on average (76% of their mean size, or 3.7 decades in a rate at 250 °C), and rev-vdW-DF2 by 0.30 eV (59%). A second check judged r²SCAN+rVV10's mean errors by pass marks that we fixed beforehand. Its measurements are mostly of small molecules, and its desorptions mostly of weakly bound ones, near 200 K. The 55 free-energy barriers to desorption from metals were 22% off, mostly too high, which passes, but is no better than guessing one value for all (rev-vdW-DF2 was 30% off, mostly too low, and misses). Without Au and Ag r²SCAN+rVV10's error is 32%, which would miss. The 31 on bare oxides and graphite were 18% off, which passes (rev-vdW-DF2 was 29% off, and misses). The 20 prefactors of desorption were 1.5 decades off, mostly too high, which only just passes, but is no better than guessing one value for all. The 16 free-energy barriers to a first reaction on metals were 26% off, mostly too low, which misses (rev-vdW-DF2 was 26% off, mostly too low, and misses). The 14 free-energy barriers to a layer's decomposition on metals were 51% off, mostly too high, which misses, and is no better than guessing one value for all (rev-vdW-DF2 was 50% off, and misses). The worst was four times too high, in a perfect layer that left its fragments no free site, and 3 more layers gave no value. The 10 chances that a precursor reacts at a collision were 4.2 decades off, too high in 8, which misses, and is no better than guessing one value for all (rev-vdW-DF2 was 4.0 decades off, too high in 8, and misses). About half of those references are our estimates from the dose that saturates a face, whereas the calculation is for its best site. The 12 chances that H₂ or CH₄ reacts at a collision with a metal were 1.6 decades off, too high in 12, which passes (rev-vdW-DF2 was 1.0 decades off, too high in 10, and passes). The 43 full layers' densities were 27% off, which misses. On metals the outcome was right for 42 of 43 molecules that react on heating, and 18 of 27 that leave whole, which misses. Another 5 of its slowest cases hadn't ended. No rate was checked for a precursor of Mo, Ru or Hf, on a native oxide, or for any precursor on a layer. The SiO₂ slab isn't in its lowest form. The values here count from the slab as it was prepared, unless they say otherwise.", "definitions": "Energies are electronic ones, in eV, with no zero-point term. A binding energy, a top and a reaction energy count from the surface and the molecule apart, and are negative where they lie lower. A reaction's top is its highest saddle, or what stands in for one, and its products may lie higher still. Its barrier is that top above the whole molecule's bound state, as it's given. No barrier was searched between that state and the gas or a path's start, so the desorption barrier is taken as the binding's size. A reaction's values are those of the site where its path was followed, and its product may lie lower at another. A table of the fastest reaction's rates takes each method's own fastest at each temperature. A star marks what is bound to the surface, and ·H a molecule or ligand that has taken up a hydrogen.", "rates": {"about": "Rates are by transition-state theory, from each named method's energies on r²SCAN+rVV10's structures, with a value for each temperature. The spread is the range of the methods' logarithms. rev-vdW-DF2 and optB88-vdW are close kin, so their agreement shows little. Gases are ideal, with their translation, rigid rotation, symmetry number and spin. Calculated vibrations are r²SCAN+rVV10's harmonic ones, of the whole molecule and of the surface's light atoms that it engages. A small imaginary one counts as real, and any under 50 cm⁻¹ is raised to that. Estimated vibrations come from a rule of ours, which turns a gas's rigid motions into soft vibrations and is fitted to calculated ones, so their prefactors are only typical ones. On 919 calculated states, most of them outside that fit, it misses the free energy's thermal part by 12% on average (about 13-fold in a rate at 280 °C), and by far more with bulky ligands, so it's shifted to match a like calculated state where there is one. Every site is taken to cover 0.2 nm², to match the calculated one, to ignore its neighbours and to trap each molecule that strikes it while it's empty. Desorption follows from that by detailed balance. “At once” marks a constant over kT/h, about 10¹³ s⁻¹, where this theory fails and no spread is given. A reaction's rate is how fast an unreacted site is converted for good, if that were its only reaction. A product can fall back until its by-product leaves, or until a further step uses it up, which is assumed to take a second. Only the time that a site spends unreacted is counted, so a rate can exceed that step's. The rate includes the wait for a molecule, so it can't exceed the collisions, and methods that all reach that limit may still differ on the barrier. Tunnelling, other conformers and a weakly bound molecule's free gliding are left out, so the spread isn't the whole error. These are single steps on an ideal face, and not rates of growth.", "celsius": [150, 250, 350], "pressures_Pa": {"precursor": 10, "co-reactant": 100}}, "surfaces": {"oxidised Cu": {"is": "Cu₂O(100) with 5.6 bridging OH per nm² (a model of copper's native oxide)", "note": "A real native oxide is disordered, can have Cu(II) at its top, and has the metal beneath it. This slab has none of those, and no Cu that lacks a bond.", "slab's_band_edges_from_the_vacuum_eV": {"r²SCAN+rVV10": {"highest_filled": -4.16, "lowest_empty": -3.0}, "HSE06-D3(BJ)": {"highest_filled": -4.9, "lowest_empty": -2.51}}}, "SiO₂": {"is": "amorphous SiO₂ with 4.1 OH per nm²", "note": "This is one patch of 1.5 nm² of one glass, whose sites differ from each other and from other patches'. It has strained small rings, and hollows about 5 Å deep.", "slab's_band_edges_from_the_vacuum_eV": {"r²SCAN+rVV10": {"highest_filled": -8.15, "lowest_empty": -1.93}, "HSE06-D3(BJ)": {"highest_filled": -9.09, "lowest_empty": -1.75}}}}, "precursor_on_the_clean_surfaces": {"oxidised Cu": {"cell": "1.43 nm², 120 atoms before the gas, 1×1 k-points and 540 eV", "whole_molecule": {"held_by": "3 hydrogen bonds between its O and the face's H", "shortest_distances_Å": {"its O to the face's H": 2.04}, "bader_charge_of_the_bound_molecule_e": -0.04, "binding_energy_eV": {"r²SCAN+rVV10": -0.56, "rev-vdW-DF2": -0.4, "optB88-vdW": -0.58, "HSE06-D3(BJ)": -0.67, "spread": "0.27 eV (48%)"}, "vibrations": "calculated", "desorption": {"log10_prefactor_per_second_at_250_C": 16.7, "log10_rate_constant_per_second": {"r²SCAN+rVV10": [11.4, 12.5, "at once"], "rev-vdW-DF2": ["at once", "at once", "at once"], "optB88-vdW": [11.2, 12.2, 12.9], "HSE06-D3(BJ)": [10.1, 11.4, 12.2]}}}, "fastest_reaction_by_r²SCAN+rVV10_at_250_C": {"equation": "Mo(CO)₆ → Mo(CO)₅* + CO", "sort": "loss of its CO to the gas", "lengths_at_its_top_Å": {"Mo–C, parting": 2.62, "Mo–O, forming": 2.61}, "barrier_eV": {"r²SCAN+rVV10": 0.89, "rev-vdW-DF2": 1.09, "optB88-vdW": 1.04, "HSE06-D3(BJ)": 1.23, "spread": "0.34 eV (38%)"}, "top_eV": {"r²SCAN+rVV10": 0.33, "rev-vdW-DF2": 0.7, "optB88-vdW": 0.47, "HSE06-D3(BJ)": 0.56, "spread": "0.37 eV (112%)"}, "reaction_energy_with_the_by_product_in_the_gas_eV": {"r²SCAN+rVV10": 0.19, "rev-vdW-DF2": 0.43, "optB88-vdW": 0.2, "HSE06-D3(BJ)": -0.02, "spread": "0.45 eV (237%)"}, "desorption_barrier_of_the_by_product_eV": {"r²SCAN+rVV10": 0.52, "rev-vdW-DF2": 0.21, "optB88-vdW": 0.19, "HSE06-D3(BJ)": -0.11, "spread": "0.63 eV (121%)"}, "vibrations": "calculated", "log10_prefactor_per_second_at_250_C": 12.0}, "log10_rate_of_the_fastest_reaction_per_site_per_second": {"r²SCAN+rVV10": [-5.4, -4.6, -3.9], "rev-vdW-DF2": [-9.8, -8.1, -6.9], "optB88-vdW": [-7.0, -5.8, -5.0], "HSE06-D3(BJ)": [-8.1, -6.8, -5.8], "spread": [4.4, 3.5, 3.0]}}, "SiO₂": {"cell": "1.45 nm², 101 atoms before the gas, 1×1 k-points and 540 eV", "whole_molecule": {"held_by": "2 hydrogen bonds between its O and the face's H", "shortest_distances_Å": {"its O to the face's H": 1.9}, "bader_charge_of_the_bound_molecule_e": 0.0, "binding_energy_eV": {"r²SCAN+rVV10": -0.76, "rev-vdW-DF2": -0.64, "optB88-vdW": -0.95, "HSE06-D3(BJ)": -0.89, "ωB97M-V": -0.78, "spread": "0.31 eV (41%)"}, "vibrations": "calculated", "desorption": {"log10_prefactor_per_second_at_250_C": 17.6, "log10_rate_constant_per_second": {"r²SCAN+rVV10": [9.9, 11.4, 12.3], "rev-vdW-DF2": [11.3, 12.5, "at once"], "optB88-vdW": [7.5, 9.5, 10.8], "HSE06-D3(BJ)": [8.3, 10.1, 11.3], "ωB97M-V": [9.6, 11.1, 12.2], "spread": [3.8, 3.0, null]}}}, "fastest_reaction_by_r²SCAN+rVV10_at_250_C": {"equation": "Mo(CO)₆ → Mo(CO)₅* + CO", "sort": "loss of its CO to the gas", "lengths_at_its_top_Å": {"Mo–C, parting": 3.02, "Mo–O, forming": 2.88}, "barrier_eV": {"r²SCAN+rVV10": 1.13, "rev-vdW-DF2": 1.16, "optB88-vdW": 1.09, "HSE06-D3(BJ)": 1.14, "ωB97M-V": 0.99, "spread": "0.17 eV (15%)"}, "top_eV": {"r²SCAN+rVV10": 0.37, "rev-vdW-DF2": 0.52, "optB88-vdW": 0.14, "HSE06-D3(BJ)": 0.25, "ωB97M-V": 0.22, "spread": "0.38 eV (103%)"}, "reaction_energy_with_the_by_product_in_the_gas_eV": {"r²SCAN+rVV10": 0.25, "rev-vdW-DF2": 0.41, "optB88-vdW": 0.06, "HSE06-D3(BJ)": 0.16, "ωB97M-V": 0.05, "spread": "0.36 eV (144%)"}, "desorption_barrier_of_the_by_product_eV": {"r²SCAN+rVV10": 0.11, "rev-vdW-DF2": 0.09, "optB88-vdW": 0.14, "HSE06-D3(BJ)": 0.12, "ωB97M-V": 0.11, "spread": "0.05 eV (45%)"}, "vibrations": "calculated", "log10_prefactor_per_second_at_250_C": 13.3}, "log10_rate_of_the_fastest_reaction_per_site_per_second": {"r²SCAN+rVV10": [-5.7, -4.7, -4.0], "rev-vdW-DF2": [-7.4, -6.1, -5.2], "optB88-vdW": [-2.9, -2.5, -2.1], "HSE06-D3(BJ)": [-4.2, -3.5, -3.0], "ωB97M-V": [-3.8, -3.2, -2.7], "spread": [4.5, 3.6, 3.1]}}}, "co_reactant_on_the_clean_surface": {"oxidised Cu": {"cell": "1.43 nm², 120 atoms before the gas, 1×1 k-points and 540 eV", "whole_molecule": {"held_by": "no bond or hydrogen bond, going by distances", "shortest_distances_Å": {"its H to the face's Cu": 3.04}, "bader_charge_of_the_bound_molecule_e": -0.01, "binding_energy_eV": {"r²SCAN+rVV10": -0.09, "rev-vdW-DF2": -0.07, "optB88-vdW": -0.09, "HSE06-D3(BJ)": -0.1, "spread": "0.03 eV"}, "vibrations": "calculated", "desorption": {"log10_prefactor_per_second_at_250_C": 12.2, "log10_rate_constant_per_second": {"r²SCAN+rVV10": [12.2, 12.3, 12.2], "rev-vdW-DF2": [12.5, 12.4, 12.4], "optB88-vdW": [12.2, 12.2, 12.2], "HSE06-D3(BJ)": [12.1, 12.1, 12.1], "spread": [0.4, 0.3, 0.3]}}}, "fastest_reaction_by_r²SCAN+rVV10_at_250_C": {"equation": "OH* + H₂ → H* + H₂O", "sort": "condensation of its H–H with the face's O–H group", "lengths_at_its_top_Å": {"H–H, parting": 0.88, "H–O, forming": 1.52, "Cu–H, forming": 1.6}, "barrier_eV": {"r²SCAN+rVV10": 1.02, "rev-vdW-DF2": 1.06, "optB88-vdW": 1.12, "HSE06-D3(BJ)": 1.07, "spread": "0.10 eV (10%)"}, "reaction_energy_with_the_by_product_in_the_gas_eV": {"r²SCAN+rVV10": 0.1, "rev-vdW-DF2": 0.08, "optB88-vdW": 0.18, "HSE06-D3(BJ)": 0.02, "spread": "0.16 eV (160%)"}, "desorption_barrier_of_the_by_product_eV": "The products lie under 0.1 eV higher apart than where the path ended, which may be a strained state.", "vibrations": "calculated", "log10_prefactor_per_second_at_250_C": 10.5}, "log10_rate_of_the_fastest_reaction_per_site_per_second": {"r²SCAN+rVV10": [-7.4, -5.2, -3.7], "rev-vdW-DF2": [-8.1, -5.8, -4.2], "optB88-vdW": [-8.5, -6.1, -4.4], "HSE06-D3(BJ)": [-7.8, -5.5, -4.0], "spread": [1.1, 0.9, 0.7]}, "other_reactions": [{"equation": "H₂ → H* + H*", "doubts": ["Some of these results are doubtful; see the notes after them."], "notes_on_the_results": {"doubts": ["At 250 °C its product mostly falls back.", "A stretch of its way has no located saddle, and a higher one may lie there.", "A path with a saddle 0.29 eV lower was passed over, for its poorer product or its other stages."]}}]}}, "co_reactant_on_what_the_precursor_leaves_at_250_C": {"oxidised Cu": {"the_fragment": "It's the product of Mo(CO)₆ → Mo(CO)₅* + CO. The fragment is taken as given. By r²SCAN+rVV10 at 250 °C and 10 Pa it forms at 10^-4.6 s⁻¹ for each site. An atom that is called the face's may be the fragment's.", "cell": "1.43 nm², 131 atoms before the gas, 1×1 k-points and 540 eV", "doubts": ["Some of these results are doubtful; see the notes after them."], "whole_molecule": {"held_by": "no bond or hydrogen bond, going by distances", "shortest_distances_Å": {"its H to the face's Cu": 2.9}, "bader_charge_of_the_bound_molecule_e": -0.01, "binding_energy_eV": {"r²SCAN+rVV10": -0.09, "rev-vdW-DF2": -0.08, "optB88-vdW": -0.1, "HSE06-D3(BJ)": -0.11, "spread": "0.03 eV"}, "vibrations": "calculated", "desorption": {"log10_prefactor_per_second_at_250_C": 12.1, "log10_rate_constant_per_second": {"r²SCAN+rVV10": [12.0, 12.0, 12.0], "rev-vdW-DF2": [12.2, 12.2, 12.1], "optB88-vdW": [11.9, 11.9, 11.9], "HSE06-D3(BJ)": [11.8, 11.9, 11.9], "spread": [0.4, 0.3, 0.2]}}}, "fastest_reaction_by_r²SCAN+rVV10_at_250_C": {"equation": "Mo(CO)₅* + H₂ → Mo(CO)₅(H₂), which leaves the face", "sort": "displacement of the whole fragment from the face", "lengths_at_its_top_Å": {"Mo–O, parting": 3.02, "Mo–H, forming": 2.7}, "barrier_eV": {"r²SCAN+rVV10": 0.77, "rev-vdW-DF2": 0.71, "optB88-vdW": 0.76, "HSE06-D3(BJ)": 0.82, "spread": "0.11 eV (14%)"}, "top_eV": {"r²SCAN+rVV10": 0.68, "rev-vdW-DF2": 0.63, "optB88-vdW": 0.66, "HSE06-D3(BJ)": 0.71, "spread": "0.08 eV (12%)"}, "reaction_energy_with_the_by_product_in_the_gas_eV": {"r²SCAN+rVV10": 0.9, "rev-vdW-DF2": 0.68, "optB88-vdW": 0.92, "HSE06-D3(BJ)": 1.05, "spread": "0.37 eV (41%)"}, "desorption_barrier_of_the_by_product_eV": {"r²SCAN+rVV10": 0.72, "rev-vdW-DF2": 0.52, "optB88-vdW": 0.73, "HSE06-D3(BJ)": 0.83, "spread": "0.31 eV (43%)"}, "vibrations": "calculated", "log10_prefactor_per_second_at_250_C": 10.8}, "log10_rate_of_the_fastest_reaction_per_site_per_second": {"r²SCAN+rVV10": [-4.1, -2.4, -1.2], "rev-vdW-DF2": [-3.5, -1.9, -0.8], "optB88-vdW": [-3.8, -2.2, -1.0], "HSE06-D3(BJ)": [-4.4, -2.7, -1.5], "spread": [0.9, 0.8, 0.7]}, "other_reactions": [{"equation": "Mo(CO)₅* + H₂ → Mo(CO)₄(H₂)* + CO", "doubts": ["Some of these results are doubtful; see the notes after them."], "r²SCAN+rVV10": {"top_eV": 1.07, "reaction_energy_with_the_by_product_in_the_gas_eV": 1.11}, "notes_on_the_results": {"doubts": ["Another proposed path, which might be lower, came to nothing in DFT."]}}], "notes_on_the_results": {"doubts": ["D3's coefficients for Mo switch near these structures, by a step of about 0.11 eV for each such atom, so HSE06-D3(BJ)'s values are less sure."]}}, "SiO₂": {"the_fragment": "It's the product of Mo(CO)₆ → Mo(CO)₅* + CO. The fragment is taken as given. By r²SCAN+rVV10 at 250 °C and 10 Pa it forms at 10^-4.7 s⁻¹ for each site. An atom that is called the face's may be the fragment's.", "cell": "1.45 nm², 112 atoms before the gas, 1×1 k-points and 540 eV", "doubts": ["Some of these results are doubtful; see the notes after them."], "whole_molecule": {"held_by": "no bond or hydrogen bond, going by distances", "shortest_distances_Å": {"its H to the face's Si": 3.43}, "bader_charge_of_the_bound_molecule_e": 0.0, "binding_energy_eV": {"r²SCAN+rVV10": -0.07, "rev-vdW-DF2": -0.12, "optB88-vdW": -0.1, "HSE06-D3(BJ)": -0.1, "ωB97M-V": -0.05, "spread": "0.07 eV"}, "vibrations": "calculated", "desorption": {"log10_prefactor_per_second_at_250_C": 11.3, "log10_rate_constant_per_second": {"r²SCAN+rVV10": [11.5, 11.5, 11.5], "rev-vdW-DF2": [10.9, 11.0, 11.0], "optB88-vdW": [11.2, 11.2, 11.2], "HSE06-D3(BJ)": [11.1, 11.2, 11.2], "ωB97M-V": [11.7, 11.7, 11.6], "spread": [0.8, 0.7, 0.6]}}}, "fastest_reaction_by_r²SCAN+rVV10_at_250_C": {"equation": "Mo(CO)₅* + H₂ → Mo(CO)₅(H₂), which leaves the face", "sort": "displacement of the whole fragment from the face", "lengths_at_its_top_Å": {"Mo–O, parting": 3.05, "Mo–H, forming": 2.65}, "barrier_eV": {"r²SCAN+rVV10": 0.42, "rev-vdW-DF2": 0.44, "optB88-vdW": 0.45, "HSE06-D3(BJ)": 0.39, "ωB97M-V": 0.41, "spread": "0.06 eV (14%)"}, "top_eV": {"r²SCAN+rVV10": 0.35, "rev-vdW-DF2": 0.31, "optB88-vdW": 0.36, "HSE06-D3(BJ)": 0.29, "ωB97M-V": 0.36, "spread": "0.07 eV (20%)"}, "reaction_energy_with_the_by_product_in_the_gas_eV": {"r²SCAN+rVV10": 0.83, "rev-vdW-DF2": 0.69, "optB88-vdW": 1.06, "HSE06-D3(BJ)": 0.88, "ωB97M-V": 0.79, "spread": "0.37 eV (45%)"}, "desorption_barrier_of_the_by_product_eV": {"r²SCAN+rVV10": 0.82, "rev-vdW-DF2": 0.72, "optB88-vdW": 0.97, "HSE06-D3(BJ)": 0.97, "ωB97M-V": 0.81, "spread": "0.25 eV (30%)"}, "vibrations": "calculated", "log10_prefactor_per_second_at_250_C": 10.7}, "log10_rate_of_the_fastest_reaction_per_site_per_second": {"r²SCAN+rVV10": [0.0, 1.2, 1.9], "rev-vdW-DF2": [0.7, 1.6, 2.2], "optB88-vdW": [-2.5, -0.1, 1.4], "HSE06-D3(BJ)": [-0.3, 1.5, 2.3], "ωB97M-V": [0.1, 1.2, 1.9], "spread": [3.2, 1.7, 0.9]}, "other_reactions": [{"equation": "Mo(CO)₅* + H₂ → Mo(CO)₄(H₂)* + CO", "doubts": ["Some of these results are doubtful; see the notes after them."], "r²SCAN+rVV10": {"top_eV": 1.08, "reaction_energy_with_the_by_product_in_the_gas_eV": 0.98}, "notes_on_the_results": {"doubts": ["Its saddle is DFT's version of a proposed path's top, and wasn't joined to the reactants and the product, so a higher one may lie on the way."]}}], "notes_on_the_results": {"doubts": ["D3's coefficients for Mo switch near these structures, by a step of about 0.08 eV for each such atom, so HSE06-D3(BJ)'s values are less sure."]}}}, "comparison": {"about": "These are calculated steps on ideal slabs, and no forecast of whether or where a film grows, even where the methods agree. A rule that we built on such steps called 22 of 50 published cases of selective deposition rightly (44%), where always saying “no selectivity” gets 25. What follows comes from the same states as the rates above. The precursor's uptake is how often an empty site gains it for at least a second. Where the bound molecule stays that long, every collision is assumed to count, less any that a calculated saddle before that state turns back. Otherwise it's the collisions times the chance of its likeliest reaction that leaves its central atom there. It has a range where a product can fall back or carry that atom off, or where the whole molecule, if it ignored its neighbours, would fill most sites but leaves within a second, as the further step that uses that state up takes a second or no time. Where r²SCAN+rVV10 has a by-product leave within that second, its calculated exit is the further step, and gives no range.", "log10_of_the_precursor's_uptake_on_oxidised Cu_over_that_on_SiO₂": {"r²SCAN+rVV10": [0.2, 0.1, 0.0], "rev-vdW-DF2": [-2.3, -1.9, -1.7], "optB88-vdW": [-4.1, -3.4, -2.9], "HSE06-D3(BJ)": [-3.9, -3.2, -2.8], "spread": [4.3, 3.5, 2.9]}, "at_250_C": "By r²SCAN+rVV10, on oxidised Cu the precursor is taken up by reacting (Mo(CO)₆ → Mo(CO)₅* + CO), at about 10^-5 s⁻¹. On SiO₂ the precursor is taken up by reacting (Mo(CO)₆ → Mo(CO)₅* + CO), at about 10^-5 s⁻¹. Its calculated uptake is within tenfold on the two by r²SCAN+rVV10, but at least tenfold faster on SiO₂ by rev-vdW-DF2, optB88-vdW and HSE06-D3(BJ). It's under 10^-4 s⁻¹ on both by r²SCAN+rVV10 and rev-vdW-DF2."}, "run_times": {"about": "Measured hours of all the calculations that this pair draws on, most of which other records share. A card is a GPU.", "programs": ["dft", "dft", "PET-MAD-S 1.6.0", "simple-dftd3 1.7"], "r²SCAN+rVV10": {"core_hours": 424.71}, "rev-vdW-DF2": {"core_hours": 17.64}, "optB88-vdW": {"core_hours": 17.37}, "HSE06-D3(BJ)": {"core_hours": 121.58, "card_hours": 0.14}, "ωB97M-V": {"core_hours": 40.62, "card_hours": 0.08}, "searches, and other runs": {"core_hours": 168.14, "card_hours": 0.2}}}